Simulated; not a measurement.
{"formula": "BaGd2Si3O10", "space_group": "P2_1/m", "property": "orbital make-up of the electronic states", "method": {"name": "r²SCAN, with Löwdin's projections of the states", "program": "our DFT code", "known_error": "In our tests on 61 crystals, our DFT code and VASP agreed within 0.05 eV on a centre and 1 point on a share nine times in ten, but another choice of orbitals often changes a share by 10 to 60% of itself, and typically moves a centre by 0.1 eV, or by 0.3 for an early metal's d and 0.7 for a metal's p."}, "notes": ["Our DFT code projects the states on free atoms' orbitals, made orthogonal by Löwdin's method, and our own script averages over energy, so counts and shares are approximate.", "A shell's centre is the mean energy of the middle 80% of its filled states, over all its element's atoms, and its marks are the means around their 10% and 90% points. Its count includes its share of the bonds, so a formally empty shell has one too.", "What a shell has below the lowest energy that is counted, as in the 2s bands of N, O and F, is left out, so its count can be short.", "r²SCAN puts Gd's filled 4f states about 3 eV too high, and its empty ones too low.", "Energies are from the valence-band top, and states are counted down to −12 eV, or −17 for Ba 5p. A shell may have gaps between its marks, so its centre is a mean and needn't be a level. Weight in a distant band can pull a mark far out, and the centre too.", "The shares of the highest filled and the lowest empty state are means over any states that are degenerate with them. Those within 0.3 eV can differ, since a flatter band nearby can outweigh that state.", "The rest of the states lies in shells that aren't named, such as most elements' outer s, or in no orbital, as between the atoms. Most metals' empty p shells aren't projected on, so their neighbours' counts and shares take in part of that weight.", "The empty d shell of Ba is projected on for the shares, and not for the counts.", "The d shells of Ba and Gd are wide enough to take in part of the neighbours' states, so their weight in the filled states can be too high.", "These states are calculated without spin–orbit coupling, which would split Ba 5p and Gd 4f.", "The remaining notes are on the crystal's structure and ground state.", "The gap in r²SCAN is typically 20 to 30% too narrow, by our tests.", "r²SCAN can choose the wrong magnetic order, or give one to a crystal that really has none."], "structure": {"cell": {"a": 5.451, "b": 12.248, "c": 6.94, "beta": 106.4}, "sites": [["Ba", "2e", 0.2361, 0.25, 0.4841], ["Gd", "4f", 0.1612, 0.5976, 0.1872], ["Si", "2e", 0.4148, 0.25, 0.0113], ["Si", "4f", 0.3047, 0.5638, 0.7146], ["O", "2e", 0.1243, 0.25, 0.8662], ["O", "2e", 0.6207, 0.25, 0.8839], ["O", "4f", 0.1027, 0.5538, 0.8492], ["O", "4f", 0.1684, 0.626, 0.5073], ["O", "4f", 0.4253, 0.0531, 0.6878], ["O", "4f", 0.4505, 0.1428, 0.1593]], "relaxed_in": "r²SCAN", "starting_structure": "a measured one from the Crystallography Open Database"}, "values": {"filled_shells": {"Ba 5p": {"electrons_per_atom": 5.9, "centre_eV": -10.4, "lower_mark_eV": -10.5, "upper_mark_eV": -9.7}, "Gd 5d": {"electrons_per_atom": 1.1, "centre_eV": -2.77, "lower_mark_eV": -4.9, "upper_mark_eV": -0.9}, "Gd 4f": {"electrons_per_atom": 7.1, "centre_eV": -1.96, "lower_mark_eV": -2.4, "upper_mark_eV": -1.3}, "Si 3p": {"electrons_per_atom": 0.9, "centre_eV": -3.96, "lower_mark_eV": -6.4, "upper_mark_eV": -1.9}, "O 2p": {"electrons_per_atom": 5.1, "centre_eV": -2.27, "lower_mark_eV": -5.2, "upper_mark_eV": -0.4}}, "shares_within_0.3_eV_of_the_valence_band_top_percent": {"O 2p": 92, "Gd 4f": 3, "Gd 5d": 2, "Ba 5d": 1, "the rest": 2}, "shares_within_0.3_eV_of_the_conduction_band_bottom_percent": {"Gd 4f": 97, "Gd 5d": 1, "O 2p": 1, "the rest": 1}, "shares_of_the_highest_filled_state_percent": {"O 2p": 95, "Gd 4f": 2, "Gd 5d": 1, "the rest": 1}, "shares_of_the_lowest_empty_state_percent": {"Gd 4f": 86, "Gd 5d": 1, "the rest": 13}}, "ground_state": {"method": "r²SCAN", "program": "our DFT code", "energy_above_hull_meV_per_atom": 4, "magnetic_order": "antiferromagnetic"}, "notes_on_the_results": {"notes": ["The highest energy at which Ba 5p holds most of the states is −10.28 eV, and the next band begins 2.50 eV above that."]}, "run_times": {"this_property": ["Our DFT code, r²SCAN single point with density of states, 2 runs (32 atoms, 60 k-points, 495-point k-mesh for the density of states, spin-polarised): 7.1 to 7.5 min each on 16 vCPUs (AMD EPYC).", "Of these, the runs added for the analysis of the shells (methods run: r²SCAN) used 1.9 vCPU-hours.", "Of these, the runs added for the analysis of the band edges (methods run: r²SCAN) used 2.0 vCPU-hours.", "A calculation may also rest on runs that weren't added for it."]}}